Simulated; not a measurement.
{"formula": "CuMnTeO6", "space_group": "Pc", "property": "magnetic ground state among collinear orders", "method": {"name": "r²SCAN+U (U = 3 eV on Cu and 1.7 eV on Mn)", "program": "dft", "known_error": "On oxides and halides with a U in our tests, it told rightly whether a magnet has a net moment or is an antiferromagnet in 158 of 184, missed measured ordered moments by 0.3 μB on average, and gave an order to 10 of 11 that really have none. Its competing phases and elements may have used one too. Put on one zero, their energies agreed within 0.13 meV per atom in nine of ten, but about one magnetic run in fifty ended in another state."}, "notes": ["The moments are spins alone, and a site's is that within a sphere whose radius is about 0.4 of its atom's shortest bond.", "A label such as O2 counts that element's sites, in the structure's order.", "The values with spin–orbit coupling rest on a further run, with no atom moved and the spins started along c. All the others leave it out.", "In our tests on ten oxides and oxychlorides of divalent Cu, the gap in r²SCAN with a U missed measured ones by 0.4 eV on average, and was from 1.0 too narrow to 0.4 too wide.", "Where Cu is beyond divalent, the gap and the moments can be false: r²SCAN with a U gave both to LaCuO₃, whose films are paramagnetic metals (Wang et al., arXiv:2504.07369, 2025).", "With a U, an order of the d orbitals can distort a crystal far more than it really does."], "caution": "Some of these results are doubtful; see the notes after them.", "structure": {"cell": {"a": 4.562, "b": 4.561, "c": 9.962, "beta": 115.95}, "sites": [["Cu", "2a", 0, 0.2492, 0], ["Mn", "2a", 0.3324, 0.26, 0.3313], ["Te", "2a", 0.6669, 0.2393, 0.6671], ["O", "2a", 0.0242, 0.4372, 0.8281], ["O", "2a", 0.3117, 0.0634, 0.4968], ["O", "2a", 0.3761, 0.4647, 0.1766], ["O", "2a", 0.6184, 0.0313, 0.8235], ["O", "2a", 0.6835, 0.4366, 0.4981], ["O", "2a", 0.9733, 0.0635, 0.1703]], "relaxed_in": "r²SCAN+U (U = 3 eV on Cu and 1.7 eV on Mn)", "starting_structure": "a calculated one from the Alexandria database"}, "values": {"magnetic_order": "ferrimagnetic", "kind_of_order_is_decided_in_this_method": true, "net_moment_μB_per_formula_unit": 2.0, "magnetisation_T": 0.25, "site_moments_μB": {"Cu": -0.78, "Mn": 2.67, "O2": -0.05, "O5": -0.06, "O4": -0.05, "O1": -0.07, "O6": -0.06}, "with_spin_orbit": {"sizes_of_spin_moments_μB": {"Cu": 0.77, "Mn": 2.67}, "net_spin_moment_μB_per_formula_unit": 2.0}, "without_it_on_the_same_k_points": {"sizes_of_spin_moments_μB": {"Cu": 0.78, "Mn": 2.67}, "net_spin_moment_μB_per_formula_unit": 2.0}, "list_of_orders_from_another_structure_or_filling": [{"order": "the ground state's order (spins opposed in all of the Cu–Mn pairs at 2.92 Å and all at 3.58 Å)", "energy_meV_per_magnetic_atom": -10.0}, {"order": "spins opposed in none of the Cu–Mn pairs at 2.92 Å, half at 3.58 Å and all at 5.93 Å", "energy_meV_per_magnetic_atom": -6.5}, {"order": "spins opposed in none of the Cu–Mn pairs at 2.92 Å and all at 3.58 Å", "energy_meV_per_magnetic_atom": -5.1}, {"order": "spins opposed in none of the Cu–Mn pairs at 2.92 Å, half at 3.58 Å and none at 5.93 Å", "energy_meV_per_magnetic_atom": -3.2}, {"order": "parallel spins", "energy_meV_per_magnetic_atom": 0}]}, "ground_state": {"method": "r²SCAN+U", "program": "dft", "energy_above_hull_meV_per_atom": 11}, "notes_on_the_results": {"notes": ["By their coarse meshes of k-points, the list's energies can be several meV off.", "The runs in the list of orders had another structure, spin state or filling of the orbitals than the ground state, so their energies don't measure the coupling of its spins.", "The crystal's relaxation began in space group P4_2nm with 18 atoms in the primitive cell, and didn't keep that symmetry.", "Spins are opposed in all of the Cu–Mn pairs at 2.97 Å and in all at 3.52 Å.", "This is the lowest state found from 20 collinear starts. The list's distances and energies, per Cu or Mn atom, are from rougher runs with fewer k-points, on the structure to which parallel spins first relaxed. With the two compared states relaxed and with the full k-points, this state lies 2.7 meV per Cu or Mn atom below parallel spins. The list leaves out further states, from −1.0 up.", "Parallel spins gain 36 meV per Cu or Mn atom by a distortion that changes the crystal's symmetry, to which an opposed order led, and the comparison allows for that.", "The electrons with a U may settle in several states, and this is the lowest that a search found in this cell. The orbitals with a U have less symmetry than the starting structure, and the atoms were free to follow."]}}